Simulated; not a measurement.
{"formula": "CaTi(PO4)2", "space_group": "C2/c", "property": "relaxed structure and formation energy", "method": {"name": "r²SCAN", "program": "dft", "known_error": "On oxides and halides in our tests, it missed measured formation enthalpies by 0.07 eV per atom and volumes by 1% on average. Its competing phases and elements may have used any of our builds. Put on one zero, their energies agreed within 0.13 meV per atom in nine of ten, but about one magnetic run in fifty ended in another state."}, "notes": ["A learned potential took the relaxation's first steps, and DFT finished it. No distortion of lower symmetry was looked for, except any that an order of spins or orbitals brings, so the crystal may be unstable against one.", "The hull is built from a list of measured and predicted phases of these elements, in the same method. Most of those were relaxed by a learned potential and then loosely by DFT, which in a few left the potential's cell as it was.", "In our tests the cohesive energies of 22 transition metals missed by 0.4 eV per atom on average, and a compound carries its elements' errors in proportion.", "A label such as O1 counts that element's sites, in the structure's order.", "The formation energy is relative to fcc Ca, ω-Ti (lower in r²SCAN than its usual form), black P (measured enthalpies usually start from red P or else from white P, which lies higher) and O₂ molecules.", "Our list of phases has no other structure of this formula, so none was compared.", "In a wide-gap oxide of Ti, V, Nb, Ta, Mo or W, the gap in r²SCAN is typically 0 to 15% below the measured edge of absorption, by our tests."], "structure": {"cell": {"a": 15.896, "b": 5.19, "c": 7.981, "beta": 117.79}, "sites": [["Ca", "4e", 0, 0.6664, 0.25], ["Ti", "4c", 0.25, 0.25, 0], ["P", "8f", 0.1371, 0.2339, 0.2511], ["O", "8f", 0.0405, 0.2819, 0.0874], ["O", "8f", 0.1385, 0.0269, 0.8477], ["O", "8f", 0.16, 0.4576, 0.3968], ["O", "8f", 0.2181, 0.2265, 0.1979]], "relaxed_in": "r²SCAN", "before_relaxation": {"source": "a guess, made by putting other elements into another crystal's structure, and relaxing or resizing it with learned potentials", "space_group": "C2/c", "cell": {"a": 15.945, "b": 5.189, "c": 7.99, "beta": 117.95}, "sites": [["Ca", "4e", 0, 0.6711, 0.25], ["Ti", "4c", 0.25, 0.25, 0], ["P", "8f", 0.1371, 0.2348, 0.2499], ["O", "8f", 0.0404, 0.2788, 0.0852], ["O", "8f", 0.1391, 0.0248, 0.8485], ["O", "8f", 0.1591, 0.4603, 0.3939], ["O", "8f", 0.2183, 0.2282, 0.1977]]}}, "values": {"formation_energy_eV_per_atom": -2.923, "energy_above_hull_meV_per_atom": 5, "cohesive_energy_eV_per_atom": 5.95, "band_gap_eV": 3.07, "gap_is_direct": true, "least_direct_gap_eV": 3.07, "density_g_per_cm3": 3.17, "volume_Å3_per_atom": 12.13, "magnetic_order": "none", "dimensions_of_bonding": 3, "is_polar": false, "nearest_neighbours_Å": {"P–O": 1.5, "Ti–O": 1.87, "Ca–O": 2.47}, "neighbours": {"Ca": "8 O at 2.47 to 2.62 Å", "Ti": "6 O (2 at 1.87, 2 at 1.98 and 2 at 1.99 Å) [TiO₆ octahedron, angles 86 to 94°]", "P": "4 O at 1.50 to 1.56 Å", "O1": "1 P at 1.50 Å and 2 Ca at 2.47 and 2.62 Å", "O2 and O3": "1 P at 1.55 to 1.56 Å, 1 Ti at 1.98 to 1.99 Å (P–O–Ti 128 to 139°) and 1 Ca at 2.50 to 2.53 Å", "O4": "1 P at 1.53 Å and 1 Ti at 1.87 Å (P–O–Ti 145°)"}, "shortest_distances_of_other_pairs_Å": {"Ca–Ti": 3.55}, "lowest_mixture_of_other_formulas": [{"formula": "CaTi4(PO4)6", "space_group": "R-3", "share_of_atoms": 0.583, "formation_energy_eV_per_atom": -2.848, "structure_is_from": "the Materials Project"}, {"formula": "Ca2P2O7", "space_group": "P4_1", "share_of_atoms": 0.367, "formation_energy_eV_per_atom": -3.003}, {"formula": "TiO2", "space_group": "I4_1/amd", "share_of_atoms": 0.05, "formation_energy_eV_per_atom": -3.326, "structure_is_from": "the Materials Project"}], "energy_above_that_mixture_meV_per_atom": 5}, "notes_on_the_results": {"notes": ["Through its 8 O, Ca shares edges with 2 Ca, 2 Ti and 2 P, and corners with 4 P. Through its 6 O, Ti shares edges with 2 Ca, and corners with 6 P. Through its 4 O, P shares an edge with 1 Ca, and corners with 2 Ca and 3 Ti.", "The TiO₂ in the mixture lies 14 meV per atom below its usual form, which is in space group P4_2/mnm (COD 9001681).", "The relaxed crystal is itself among the listed phases, one built by analogy with a form of CaGeP₂O₈.", "No moments survive from a start with parallel spins.", "The band gap is direct, at the zone-boundary point k = (1, 0, 0). The conduction bands are as low at Γ, to within 0.01 eV. Here k is in the reciprocal axes of the conventional cell."]}, "run_times": {"relaxation_and_ground_state": ["The learned potential PET-MAD, first guess at the structure, which DFT may not use (24 atoms): 12 s on 4 vCPUs (AMD EPYC).", "r²SCAN single point (24 atoms, 36 k-points, spin-polarised): 17 s on 4 vCPUs (AMD EPYC).", "r²SCAN single point (24 atoms, 135 k-points): 9 s on 16 vCPUs (AMD EPYC).", "r²SCAN relaxation (24 atoms, 36 k-points, 6 steps): 10 s on 16 vCPUs (AMD EPYC).", "r²SCAN single point with band energies (24 atoms, 36 k-points, bands at 80 k-points): 14 s on 16 vCPUs (AMD EPYC).", "r²SCAN single point with band energies (24 atoms, 36 k-points, bands at 11 k-points): 15 s on 4 vCPUs (AMD EPYC).", "Together these used 12 vCPU-minutes."]}}